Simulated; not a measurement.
{"formula": "Sr2Sn", "space_group": "Pnma", "property": "point defect", "of": {"defect": "interstitial Sn"}, "method": {"name": "HSE06 supercell at one k-point, with the atoms held where r²SCAN left them after a search in PBEsol, and corrected for its size", "program": "VASP 6.6.1, with our DFT code for the band gap and the permittivities, our DFT code for the step to the valence-band top, and pydefect 0.10.1 for the correction", "known_error": "This sort of defect wasn't checked systematically, but donors' levels deeper than 0.1 eV were 0.3 eV from measured ones on average, and anion vacancies' 0.5 eV. Any check of this hybrid's levels against measurement, here or in the notes, used r²SCAN's step from the supercell's highest filled level to the valence-band top. None was repeated with the hybrid's own step, which is used here. That step is calculated in our DFT code, and is taken to be the same in VASP."}, "notes": ["Charges from +4 to −2 were calculated, in a supercell of 48 atoms whose images lie 13.2 Å apart. There, at one mean-value k-point, away from Γ, VASP relaxed 32 defect structures with PBEsol, and then, with r²SCAN, the best at each charge that the defect held. A relaxation stops, often at its first step in the second functional, once it is predicted to gain under 4 meV more in the first or 8 meV in the second, and that gain is counted. One that runs out of steps may have up to 50 meV left. The size correction (after Kumagai and Oba) uses a static permittivity of 21 to 25 by axis, from our DFT code's perturbation theory with r²SCAN. That functional gives this crystal a direct gap of only 0.52 eV, so the permittivity is a rough one, from a coarse k-mesh that avoids the points of high symmetry.", "Each charge's spin was chosen at a k-point that splits degenerate levels, and in PBEsol unless another came close there, so a higher one may be the true one. Only its likeliest places were calculated, so a lower one may have been missed. Only the nearest neighbours are listed, so longer bonds may be left out."], "caution": "Some of these results are doubtful; see the notes after them.", "structure": {"cell": {"a": 8.462, "b": 5.377, "c": 10.102}, "sites": [["Sr", "4c", 0.0205, 0.25, 0.1793], ["Sr", "4c", 0.1544, 0.25, 0.5745], ["Sn", "4c", 0.2518, 0.25, 0.8941]], "relaxed_in": "r²SCAN", "starting_structure": "a measured one from the Crystallography Open Database"}, "values": {"host_band_gap_eV": 0.59, "stable_charges": [1, 0, -1, -2], "transition_levels": [{"charges": "+1/0", "above_valence_band_eV": 0.1, "below_conduction_band_eV": 0.49}, {"charges": "0/-1", "above_valence_band_eV": 0.48, "below_conduction_band_eV": 0.11}, {"charges": "-1/-2", "above_valence_band_eV": 0.51, "below_conduction_band_eV": 0.08}]}, "ground_state": {"method": "r²SCAN", "program": "our DFT code", "energy_above_hull_meV_per_atom": 0, "magnetic_order": "none"}, "notes_on_the_results": {"notes": ["VASP then ran HSE06 on five of the defect's structures and on the perfect cell, with the atoms held. Those are the states that were stable in r²SCAN or might become so, and the hybrid hasn't tested any other charge. The valence-band top is the perfect cell's highest level, moved by HSE06's own step from its k-point to the true top, and the gap of 0.6 eV is HSE06's by our DFT code. These values leave out spin–orbit coupling, which narrows the ground state's gap by 0.02 eV. The step from the perfect cell's highest filled level to the valence-band top is 0.13 eV, by two HSE06 runs in our DFT code on r²SCAN's structures: the perfect supercell at its one k-point, and the crystal's own cell on a k-mesh. Having only one k-point shifts that level, usually downwards through the exact exchange, and counting the step from it cancels that error.", "As the Fermi level rises through the gap, the defect's charge goes from +1 to 0, then −1, then −2. (+1/0) lies 0.10 eV above the valence-band top and 0.49 eV below the conduction-band bottom. (0/−1) lies 0.48 eV above the valence-band top and 0.11 eV below the conduction-band bottom. (−1/−2) lies 0.51 eV above the valence-band top and 0.08 eV below the conduction-band bottom.", "Counting from the valence-band top, the study from r²SCAN's energies, in the same gap, has (+1/0) at 0.14 eV; (0/−1) at 0.47 eV; (−1/−2) at 0.58 eV.", "At a charge of +1, with one unpaired electron and 39% of the atoms' spin on one Sn, it has 2 Sn at 2.79 to 3.14 Å and 4 Sr at 3.10 to 3.24 Å. At a charge of 0, it has 2 Sn at 3.01 Å and 7 Sr at 3.06 to 3.63 Å, and one Sr atom has moved 1.3 Å away from it. At a charge of −1, with one unpaired electron and 53% of the atoms' spin on two Sn, it has 1 Sn at 2.77 Å and 3 Sr at 3.13 to 3.31 Å, and one Sn atom has moved 1.3 Å away from it. At a charge of −2, it has 1 Sn at 2.82 Å and 5 Sr at 3.11 to 3.41 Å, and one Sn atom has moved 1.3 Å away from it.", "That near the conduction-band bottom, and at so high a charge, (−1/−2) may not lie in the gap at all, given the error of the correction for the cell's size. Not every starting structure settled in the search for a distortion that traps an electron at a charge of +2, so a lower state at a charge of +1 may have been missed.", "In r²SCAN another spin lay about as low at a charge of 0. The hybrid wasn't run with that spin, so such a charge may be more stable than it seems here.", "The charge −1 is stable by only 0.02 eV, which is within this method's error, so it may not be stable at all. The level (+1/0) lies so near the valence-band top that the charge +1 may not be stable.", "The remaining notes are on the crystal's structure and ground state.", "Learned potentials relaxed some other structures of this formula and put them higher, and DFT didn't calculate them, so one may still be lower.", "At its size, the gap in r²SCAN is typically 20 to 40% too narrow, by our tests, and can be under half the real one."]}, "run_times": {"this_property": ["Our DFT code, r²SCAN single point, 2 runs (12 atoms): 14 s (24 k-points) and 25 s (90 k-points) on 4 vCPUs (Intel Xeon).", "Our DFT code, HSE06 single point with band energies (12 atoms, 32 k-points, bands at 2 k-points): 91 s on 32 vCPUs (AMD EPYC).", "Our DFT code, r²SCAN single point with band energies (12 atoms, 54 k-points, bands at 4 k-points): 20 s on 4 vCPUs (Intel Xeon).", "Our DFT code, r²SCAN DFPT permittivity and Born charges with their ground state (12 atoms, 24 k-points): 2.7 min on 16 vCPUs (AMD EPYC).", "Our DFT code, r²SCAN DFPT Γ-point phonons with their ground state (12 atoms, 24 k-points): 6.1 min on 16 vCPUs (AMD EPYC).", "pydefect, finite-size charge corrections, 35 runs: 2 to 3 s each on 4 vCPUs (AMD EPYC), summing to 89 s.", "Our DFT code, HSE06 single point of the perfect supercell for the step to the valence-band top (48 atoms, 1 k-point): 23 s on 16 vCPUs (Intel Xeon).", "Our DFT code, HSE06 single point with band edges for the step to the valence-band top (12 atoms, 45 k-points): 24 s on 16 vCPUs (Intel Xeon).", "Its runs, timed or not, include those on the perfect crystal, and the semilocal search for the defect's structures."]}}